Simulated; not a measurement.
{"formula": "Al2SnTe", "space_group": "I-42d", "property": "band gap under pressure", "method": {"name": "r²SCAN+rVV10, from cells of slightly less and more volume with the shape and atoms relaxed, at 0 K", "program": "dft", "known_error": "In our tests of r²SCAN on nine mostly stiff crystals without moments, the gap's dE/d ln V was on average 1.0 eV from the measured one and its dE/dP 7 meV per GPa, though a soft crystal's error per GPa can be many times that."}, "notes": ["The slopes leave out spin–orbit coupling, which can change them.", "The remaining notes are on the crystal's structure and ground state.", "The gap in r²SCAN+rVV10 is typically 20 to 30% too narrow, by our tests.", "With spin–orbit coupling a gap in r²SCAN+rVV10 is usually too narrow, so it needn't be nearer the real one than the gap without."], "caution": "Some of these results are doubtful; see the notes after them.", "values": {"gap_slope_with_pressure_meV_per_GPa": -18.3, "gap_slope_with_log_volume_eV": 0.88, "least_direct_gap_slope_with_log_volume_eV": 1.08, "hydrostatic_bulk_modulus_GPa": 48.4}, "structure": {"cell": {"a": 6.21, "c": 12.451}, "sites": [["Al", "8d", 0.2336, 0.25, 0.125], ["Sn", "4a", 0, 0, 0], ["Te", "4b", 0, 0, 0.5]], "relaxed_in": "r²SCAN+rVV10", "starting_structure": "a calculated one from the Alexandria database"}, "ground_state": {"method": "r²SCAN+rVV10", "program": "dft", "energy_above_hull_meV_per_atom": 82, "band_gap_eV": 1.34, "band_gap_with_spin_orbit_eV": 1.17, "magnetic_order": "none"}, "notes_on_the_results": {"notes": ["With 2% less and more volume (steps of 0.02 in ln V), and the shape and atoms relaxed, the pressure changes by +1.01 and −0.92 GPa, which is a bulk modulus of 48.4 GPa. Each 1% of volume changes a by 0.34% and c by 0.33%.", "The r²SCAN+rVV10 gap changes by −18 meV when squeezed and by +17 meV when stretched, so dE/d ln V is 0.88 eV and dE/dP is −18.3 meV per GPa.", "The least direct gap changes by −22 meV when squeezed and by +21 meV when stretched, so its dE/d ln V is 1.08 eV and its dE/dP is −22.4 meV per GPa.", "A slope of under 1 eV in the volume is within the method's error, so even its sign is unsure."]}, "run_times": {"this_property": ["r²SCAN+rVV10 relaxation in a fixed cell, 5 runs (8 atoms, 144 k-points): from 7 s (1 step) to 12 s (3 steps) on 16 vCPUs (AMD EPYC), summing to 49 s.", "r²SCAN+rVV10 single point with band energies, 3 runs (8 atoms, 36 k-points, bands at 32 k-points): 12 to 17 s each on 4 vCPUs (AMD EPYC), summing to 46 s.", "Together these used 16 vCPU-minutes."]}}